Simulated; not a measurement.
{"formula": "Sr2V(PO4)3", "space_group": "C2/c", "property": "Bader charges", "method": {"name": "r²SCAN, with Bader's analysis of the density", "program": "our DFT code", "known_error": "In our tests on over 100 crystals, our DFT code's and VASP's mean charges of an element differed by 0.01 e in the median, and by about 0.3 e at most, in perchlorates, where our DFT code's match a calculation with all the electrons."}, "notes": ["Sites are numbered by element in the order of the structure's list, and are given only where an element's atoms differ by 0.05 e or more.", "A Bader charge is not an oxidation state: in a salt it's usually smaller, and in an alloy it also counts how the atoms share the space.", "Our own script averages the atoms' charges, and gives any maximum of the density on a bond between two like atoms of a non-metal or metalloid to those atoms.", "The remaining notes are on the crystal's structure and ground state.", "The gap in r²SCAN is typically 20 to 30% too narrow, by our tests."], "structure": {"cell": {"a": 10.879, "b": 12.17, "c": 8.994, "beta": 127.13}, "sites": [["Sr", "8f", 0.1422, 0.2957, 0.1768], ["V", "4a", 0, 0, 0], ["P", "4e", 0, 0.7984, 0.25], ["P", "8f", 0.2413, 0.4401, 0.554], ["O", "8f", 0.0296, 0.1206, 0.9061], ["O", "8f", 0.1186, 0.0763, 0.2323], ["O", "8f", 0.1395, 0.2656, 0.8113], ["O", "8f", 0.143, 0.3364, 0.4808], ["O", "8f", 0.1622, 0.4548, 0.0303], ["O", "8f", 0.1801, 0.0626, 0.549]], "relaxed_in": "r²SCAN", "starting_structure": "a calculated one from the Alexandria database"}, "values": {"mean_charges_e": {"Sr": 1.72, "V": 2.44, "P": 3.86, "O": -1.45}, "charges_of_unlike_sites_e": {"O1": -1.35, "O2": -1.39, "O3": -1.51, "O4": -1.57, "O5": -1.52, "O6": -1.38}, "mean_basin_volumes_Å3": {"Sr": 17.4, "V": 6.2, "P": 2.9, "O": 15.5}}, "ground_state": {"method": "r²SCAN", "program": "our DFT code", "energy_above_hull_meV_per_atom": 100, "magnetic_order": "none"}, "run_times": {"this_property": ["Our DFT code, r²SCAN single point with Bader charges (36 atoms, 84 k-points): 28 s on 16 vCPUs (AMD EPYC)."]}}